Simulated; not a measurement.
{"series": "The Pt–Te system: Hall coefficients", "what_changes": "the structure, and the share of Te where the formulas differ", "about": "These values are gathered from the members' own records, and the series may have further members that aren't given here. A pair of members is compared in the methods that have both. The methods disagree on it if two put it in opposite orders, each by more than any stated margin, and it's otherwise too close to tell if one is within that margin. Signs are counted likewise. A percentage is null where the mean size is within the margin. Agreement between methods doesn't show that they're right.", "quantities": [{"quantity": "the mean weak-field Hall coefficient at 295 K, for equal mean free paths, in 1e-10 m³/C", "methods_and_checks": ["Plane-wave PAW DFT, on perfect crystals at zero pressure, some of which may really be disordered, or stable only at another pressure or temperature. The main method is r²SCAN. Every method takes the main one's 0 K lattice. The transport is semiclassical, and the scattering isn't calculated: all states are assumed to have equal paths. The mean is a third of the Hall tensor's trace, and is negative for electrons. Our Hall coefficients missed their lab check, which was fixed beforehand for equal paths. In 15 nonmagnetic compounds at room temperature, two of them silicides and none an aluminide, the main method's differed from the measured ones by a median 59%, with one sign wrong, and 5 of 14 elements' signs were wrong too. For equal times the compounds' differed by 57%, with no sign wrong. With the phonons' own scattering they differed by 39%, with no sign wrong, in the 14 that gave a value. Most of the measurements are of films or were read off figures, and three doubtful ones were left out. Other studies of three of our worst misses, which we looked for only afterwards, differ from those used by up to tenfold and lie nearer to ours, so these figures may overstate our errors up to twofold."], "members": [{"member": "PtTe (R-3m)", "note": "Dispersion may matter to its structure, and was left out, so any weakly bound layers or chains may lie too far apart. In HSE06 the program warned of a possible lower state, with a gap or unpaired spins, though true metals can get that warning too. None was searched for.", "r²SCAN": 1.77, "PBEsol": 1.73, "LAK": 1.8, "HSE06": 1.72, "r²SCAN with spin–orbit coupling": 1.7}, {"member": "Pt3Te4 (R-3m)", "note": "Dispersion may matter to its structure, and was left out, so any weakly bound layers or chains may lie too far apart. In HSE06 the program warned of a possible lower state, with a gap or unpaired spins, though true metals can get that warning too. None was searched for. In r²SCAN its ρλ differs 2.8-fold between directions, so a polycrystal's Hall coefficient can lie far from this mean.", "r²SCAN": 3.91, "PBEsol": 3.37, "LAK": 4.69, "HSE06": 4.29, "r²SCAN with spin–orbit coupling": 4.24}, {"member": "Pt2Te3 (R-3m)", "note": "Dispersion may matter to its structure, and was left out, so any weakly bound layers or chains may lie too far apart. In HSE06 the program warned of a possible lower state, with a gap or unpaired spins, though true metals can get that warning too. None was searched for. In r²SCAN its ρλ differs 3.4-fold between directions, so a polycrystal's Hall coefficient can lie far from this mean.", "r²SCAN": 6.33, "PBEsol": 4.38, "LAK": 7.61, "HSE06": 8.36, "r²SCAN with spin–orbit coupling": 6.8}, {"member": "PtTe2 (P-3m1)", "note": "Dispersion may matter to its structure, and was left out, so any weakly bound layers or chains may lie too far apart.", "r²SCAN": -10.4, "PBEsol": -8.46, "LAK": -11.3, "HSE06": -13.2, "r²SCAN with spin–orbit coupling": -9.98}], "agreement": {"margin": 0.05, "all methods": {"on_each_member's_sign": {"agree": 4, "disagree": 0}, "on_each_pair's_order": {"agree": 6, "disagree": 0}}, "PBEsol against r²SCAN": {"on_each_member's_sign": {"agree": 4, "disagree": 0}, "on_each_pair's_order": {"agree": 6, "disagree": 0}, "mean_difference": -0.148, "mean_absolute_difference_as_percent_of_the_mean_size": 19.9, "mean_absolute_difference_in_changes_between_members_as_percent_of_their_mean_size": 23.3}, "LAK against r²SCAN": {"on_each_member's_sign": {"agree": 4, "disagree": 0}, "on_each_pair's_order": {"agree": 6, "disagree": 0}, "mean_difference": 0.298, "mean_absolute_difference_as_percent_of_the_mean_size": 13.3, "mean_absolute_difference_in_changes_between_members_as_percent_of_their_mean_size": 13.9}, "HSE06 against r²SCAN": {"on_each_member's_sign": {"agree": 4, "disagree": 0}, "on_each_pair's_order": {"agree": 6, "disagree": 0}, "mean_difference": -0.11, "mean_absolute_difference_as_percent_of_the_mean_size": 23.5, "mean_absolute_difference_in_changes_between_members_as_percent_of_their_mean_size": 28.5}, "r²SCAN with spin–orbit coupling against r²SCAN": {"on_each_member's_sign": {"agree": 4, "disagree": 0}, "on_each_pair's_order": {"agree": 6, "disagree": 0}, "mean_difference": 0.287, "mean_absolute_difference_as_percent_of_the_mean_size": 5.8, "mean_absolute_difference_in_changes_between_members_as_percent_of_their_mean_size": 3.3}}}, {"quantity": "the mean weak-field Hall coefficient at 295 K, for equal relaxation times, in 1e-10 m³/C", "methods_and_checks": ["Plane-wave PAW DFT, on perfect crystals at zero pressure, some of which may really be disordered, or stable only at another pressure or temperature. The main method is r²SCAN. Every method takes the main one's 0 K lattice. The transport is semiclassical, and the scattering isn't calculated: all states are assumed to have equal times. The mean is a third of the Hall tensor's trace, and is negative for electrons. Our Hall coefficients missed their lab check, which was fixed beforehand for equal paths. In 15 nonmagnetic compounds at room temperature, two of them silicides and none an aluminide, the main method's differed from the measured ones by a median 59%, with one sign wrong, and 5 of 14 elements' signs were wrong too. For equal times the compounds' differed by 57%, with no sign wrong. With the phonons' own scattering they differed by 39%, with no sign wrong, in the 14 that gave a value. Most of the measurements are of films or were read off figures, and three doubtful ones were left out. Other studies of three of our worst misses, which we looked for only afterwards, differ from those used by up to tenfold and lie nearer to ours, so these figures may overstate our errors up to twofold."], "members": [{"member": "PtTe (R-3m)", "note": "Dispersion may matter to its structure, and was left out, so any weakly bound layers or chains may lie too far apart. In HSE06 the program warned of a possible lower state, with a gap or unpaired spins, though true metals can get that warning too. None was searched for.", "r²SCAN": 1.75, "PBEsol": 1.79, "LAK": 1.74, "HSE06": 1.59, "r²SCAN with spin–orbit coupling": 1.87}, {"member": "Pt3Te4 (R-3m)", "note": "Dispersion may matter to its structure, and was left out, so any weakly bound layers or chains may lie too far apart. In HSE06 the program warned of a possible lower state, with a gap or unpaired spins, though true metals can get that warning too. None was searched for. In r²SCAN its ρλ differs 2.8-fold between directions, so a polycrystal's Hall coefficient can lie far from this mean.", "r²SCAN": 4.37, "PBEsol": 3.71, "LAK": 4.71, "HSE06": 4.42, "r²SCAN with spin–orbit coupling": 4.94}, {"member": "Pt2Te3 (R-3m)", "note": "Dispersion may matter to its structure, and was left out, so any weakly bound layers or chains may lie too far apart. In HSE06 the program warned of a possible lower state, with a gap or unpaired spins, though true metals can get that warning too. None was searched for. In r²SCAN its ρλ differs 3.4-fold between directions, so a polycrystal's Hall coefficient can lie far from this mean.", "r²SCAN": 7.89, "PBEsol": 4.87, "LAK": 9.31, "HSE06": 9.44, "r²SCAN with spin–orbit coupling": 8.65}, {"member": "PtTe2 (P-3m1)", "note": "Dispersion may matter to its structure, and was left out, so any weakly bound layers or chains may lie too far apart.", "r²SCAN": -7.41, "PBEsol": -6.7, "LAK": -7.51, "HSE06": -7.44, "r²SCAN with spin–orbit coupling": -6.81}], "agreement": {"margin": 0.05, "all methods": {"on_each_member's_sign": {"agree": 4, "disagree": 0}, "on_each_pair's_order": {"agree": 6, "disagree": 0}}, "PBEsol against r²SCAN": {"on_each_member's_sign": {"agree": 4, "disagree": 0}, "on_each_pair's_order": {"agree": 6, "disagree": 0}, "mean_difference": -0.732, "mean_absolute_difference_as_percent_of_the_mean_size": 20.7, "mean_absolute_difference_in_changes_between_members_as_percent_of_their_mean_size": 24.5}, "LAK against r²SCAN": {"on_each_member's_sign": {"agree": 4, "disagree": 0}, "on_each_pair's_order": {"agree": 6, "disagree": 0}, "mean_difference": 0.413, "mean_absolute_difference_as_percent_of_the_mean_size": 8.7, "mean_absolute_difference_in_changes_between_members_as_percent_of_their_mean_size": 10.1}, "HSE06 against r²SCAN": {"on_each_member's_sign": {"agree": 4, "disagree": 0}, "on_each_pair's_order": {"agree": 6, "disagree": 0}, "mean_difference": 0.352, "mean_absolute_difference_as_percent_of_the_mean_size": 8.4, "mean_absolute_difference_in_changes_between_members_as_percent_of_their_mean_size": 10.7}, "r²SCAN with spin–orbit coupling against r²SCAN": {"on_each_member's_sign": {"agree": 4, "disagree": 0}, "on_each_pair's_order": {"agree": 6, "disagree": 0}, "mean_difference": 0.513, "mean_absolute_difference_as_percent_of_the_mean_size": 9.6, "mean_absolute_difference_in_changes_between_members_as_percent_of_their_mean_size": 4.0}}}, {"quantity": "the mean weak-field Hall coefficient at 295 K, for the phonons' own scattering, in 1e-10 m³/C", "methods_and_checks": ["Plane-wave PAW DFT, on perfect crystals at zero pressure, some of which may really be disordered, or stable only at another pressure or temperature. The main method is r²SCAN. The linearised Boltzmann equation was solved at 295 K, at each functional's own 0 K lattice and without spin–orbit coupling, with harmonic phonons and their couplings from density-functional perturbation theory. It leaves out thermal expansion, anharmonicity, defects and all other scattering. The mean is a third of the Hall tensor's trace, and is negative for electrons. Our Hall coefficients missed their lab check, which was fixed beforehand for equal paths. In 15 nonmagnetic compounds at room temperature, two of them silicides and none an aluminide, the main method's differed from the measured ones by a median 59%, with one sign wrong, and 5 of 14 elements' signs were wrong too. For equal times the compounds' differed by 57%, with no sign wrong. With the phonons' own scattering they differed by 39%, with no sign wrong, in the 14 that gave a value. Most of the measurements are of films or were read off figures, and three doubtful ones were left out. Other studies of three of our worst misses, which we looked for only afterwards, differ from those used by up to tenfold and lie nearer to ours, so these figures may overstate our errors up to twofold."], "members": [{"member": "PtTe (R-3m)", "note": "Dispersion may matter to its structure, and was left out, so any weakly bound layers or chains may lie too far apart. In HSE06 the program warned of a possible lower state, with a gap or unpaired spins, though true metals can get that warning too. None was searched for.", "r²SCAN": 2.13, "PBEsol": 1.79, "RPBE": 2.33}, {"member": "PtTe2 (P-3m1)", "note": "Dispersion may matter to its structure, and was left out, so any weakly bound layers or chains may lie too far apart. There's no value in RPBE.", "r²SCAN": -6.47, "PBEsol": -5.34}], "agreement": {"margin": 0.05, "all methods": {"on_each_member's_sign": {"agree": 2, "disagree": 0}, "on_each_pair's_order": {"agree": 1, "disagree": 0}}, "PBEsol against r²SCAN": {"on_each_member's_sign": {"agree": 2, "disagree": 0}, "on_each_pair's_order": {"agree": 1, "disagree": 0}, "mean_difference": 0.395, "mean_absolute_difference_as_percent_of_the_mean_size": 17.1, "mean_absolute_difference_in_changes_between_members_as_percent_of_their_mean_size": 17.1}}}, {"quantity": "the transverse magnetoresistance at 295 K, in 10 T and for a path of 10 nm, in %", "methods_and_checks": ["Plane-wave PAW DFT, on perfect crystals at zero pressure, some of which may really be disordered, or stable only at another pressure or temperature. The main method is r²SCAN. Every method takes the main one's 0 K lattice. The transport is semiclassical, and the scattering isn't calculated: all states are assumed to have equal paths. It's a mean over three axes at right angles, and has no lab check."], "members": [{"member": "PtTe (R-3m)", "note": "Dispersion may matter to its structure, and was left out, so any weakly bound layers or chains may lie too far apart. In HSE06 the program warned of a possible lower state, with a gap or unpaired spins, though true metals can get that warning too. None was searched for.", "r²SCAN": 0.74, "PBEsol": 0.82, "LAK": 0.67, "HSE06": 0.7, "r²SCAN with spin–orbit coupling": 0.54}, {"member": "Pt3Te4 (R-3m)", "note": "Dispersion may matter to its structure, and was left out, so any weakly bound layers or chains may lie too far apart. In HSE06 the program warned of a possible lower state, with a gap or unpaired spins, though true metals can get that warning too. None was searched for.", "r²SCAN": 1.4, "PBEsol": 1.5, "LAK": 1.2, "HSE06": 1.3, "r²SCAN with spin–orbit coupling": 1.3}, {"member": "Pt2Te3 (R-3m)", "note": "Dispersion may matter to its structure, and was left out, so any weakly bound layers or chains may lie too far apart. In HSE06 the program warned of a possible lower state, with a gap or unpaired spins, though true metals can get that warning too. None was searched for.", "r²SCAN": 2.2, "PBEsol": 2.5, "LAK": 2.0, "HSE06": 2.0, "r²SCAN with spin–orbit coupling": 2.0}, {"member": "PtTe2 (P-3m1)", "note": "Dispersion may matter to its structure, and was left out, so any weakly bound layers or chains may lie too far apart.", "r²SCAN": 1.9, "PBEsol": 2.0, "LAK": 1.9, "HSE06": 2.0, "r²SCAN with spin–orbit coupling": 1.7}], "agreement": {"margin": 0.01, "all methods": {"on_each_member's_sign": {"agree": 4, "disagree": 0}, "on_each_pair's_order": {"agree": 5, "disagree": 0, "too_close_to_tell": 1}}, "PBEsol against r²SCAN": {"on_each_member's_sign": {"agree": 4, "disagree": 0}, "on_each_pair's_order": {"agree": 6, "disagree": 0}, "mean_difference": 0.145, "mean_absolute_difference_as_percent_of_the_mean_size": 9.3, "mean_absolute_difference_in_changes_between_members_as_percent_of_their_mean_size": 13.5}, "LAK against r²SCAN": {"on_each_member's_sign": {"agree": 4, "disagree": 0}, "on_each_pair's_order": {"agree": 6, "disagree": 0}, "mean_difference": -0.118, "mean_absolute_difference_as_percent_of_the_mean_size": 7.5, "mean_absolute_difference_in_changes_between_members_as_percent_of_their_mean_size": 15.0}, "HSE06 against r²SCAN": {"on_each_member's_sign": {"agree": 4, "disagree": 0}, "on_each_pair's_order": {"agree": 5, "disagree": 0, "too_close_to_tell": 1}, "mean_difference": -0.06, "mean_absolute_difference_as_percent_of_the_mean_size": 7.1, "mean_absolute_difference_in_changes_between_members_as_percent_of_their_mean_size": 19.7}, "r²SCAN with spin–orbit coupling against r²SCAN": {"on_each_member's_sign": {"agree": 4, "disagree": 0}, "on_each_pair's_order": {"agree": 6, "disagree": 0}, "mean_difference": -0.175, "mean_absolute_difference_as_percent_of_the_mean_size": 11.2, "mean_absolute_difference_in_changes_between_members_as_percent_of_their_mean_size": 6.1}}}]}